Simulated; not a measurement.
{"formula": "SnO2", "space_group": "P4_2/mnm", "property": "an insulator's gap by self-consistent GW, with excitons in the screening", "method": {"name": "QSGW with the vertex, starting from the crystal as relaxed in r²SCAN", "program": "VASP 6.6.1; our DFT code", "as_run": ["QSGW with the vertex, by VASP on top of our DFT code's G₀W₀, on the structure that r²SCAN relaxed in our DFT code, without spin–orbit coupling or phonons. Starting from HSE06, the levels and orbitals are iterated in both G and the screening, first plainly and then with the attraction between electrons and holes in the screening."], "by_quantity": ["band gap, least direct gap: QSGW with the vertex"], "in_general": "Quasiparticle self-consistent GW, with a vertex that adds the attraction between electrons and holes to its screening, and so removes most of plain QSGW's excess. A like method missed measured gaps by 0.3 eV on average over 101 crystals (Großmann and colleagues, 2025). Spin–orbit coupling and phonons, which both narrow gaps, are left out. Our DFT code calculates the first step and VASP the further cycles. Our own scripts extrapolate the first step in plane waves and k-points, add the cycles' change, corrected for their coarse mesh, and interpolate onto denser bands.", "caveats": ["The vertex's step is from 16 k-points, with 26 filled bands and 24 empty ones. The numerical error is about ±0.21 eV, its largest part from the vertex's bands and cycles."]}, "notes": ["QSGW with the vertex, by VASP on top of our DFT code's G₀W₀, on the structure that r²SCAN relaxed in our DFT code, without spin–orbit coupling or phonons. Starting from HSE06, the levels and orbitals are iterated in both G and the screening, first plainly and then with the attraction between electrons and holes in the screening.", "The attraction between electrons and holes makes the electrons screen more strongly, and that is what narrows the gap.", "Spin–orbit coupling on Sn can narrow the gap by tenths of an eV or more where its p or d states form a band edge, above all a degenerate one."], "structure": {"cell": {"a": 4.76, "c": 3.201}, "sites": [["Sn", "2a", 0, 0, 0], ["O", "4f", 0.3059, 0.3059, 0]], "relaxed_in": "r²SCAN", "starting_structure": "a measured one from the Crystallography Open Database"}, "values": {"band_gap_by_QSGW_with_the_vertex_in_eV": 4.08, "least_direct_gap_by_QSGW_with_the_vertex_in_eV": 4.08}, "notes_on_the_results": {"notes": ["Band gap by QSGW with the vertex: 4.08 eV, direct, at Γ.", "Between the two edge states HSE06 gives a gap of 2.84 eV, one step of GW from it gives 3.82, QSGW gives 4.62 and QSGW with the vertex gives 4.08."], "on_the_method": {"uncertainty_of_the_calculation": {"band gap": "0.21 eV"}}}, "run_times": {"this_calculation": ["Our DFT code, G₀W₀@HSE06 quasiparticle energies with their ground state, 2 runs (6 atoms, 191 bands, 100 eV screening cutoff): 6.0 min (45 k-points) and 15 min (108 k-points) on 4 vCPUs (Intel Xeon).", "Our DFT code, G₀W₀@r²SCAN quasiparticle energies with their ground state, 4 runs (6 atoms, 8 k-points): from 32 s (191 bands, 100 eV screening cutoff) to 24 min (1,351 bands, 400 eV screening cutoff) on 4 vCPUs (Intel Xeon), summing to 32 min.", "Our DFT code, r²SCAN single point with band energies, 2 runs (6 atoms, 175 k-points): 2 s (bands at 26 k-points) and 6 s (bands at 1 k-point) on 4 vCPUs (Intel Xeon)."]}}